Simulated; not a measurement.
{"formula": "Sc4GaS3", "space_group": "I4/mmm", "property": "orbital make-up of the electronic states", "method": {"name": "r²SCAN, with Löwdin's projections of the states", "program": "our DFT code", "known_error": "In our tests on 61 crystals, our DFT code and VASP agreed within 0.05 eV on a centre and 1 point on a share nine times in ten, but another choice of orbitals often changes a share by 10 to 60% of itself, and typically moves a centre by 0.1 eV, or by 0.3 for an early metal's d and 0.7 for a metal's p."}, "notes": ["Our DFT code projects the states on free atoms' orbitals, made orthogonal by Löwdin's method, and our own script averages over energy, so counts and shares are approximate.", "A shell's centre is the mean energy of the middle 80% of its filled states, over all its element's atoms, and its marks are the means around their 10% and 90% points. Its count includes its share of the bonds, so a formally empty shell has one too.", "Energies are from the Fermi level, and states are counted down to −17 eV. A shell may have gaps between its marks, so its centre is a mean and needn't be a level. Weight in a distant band can pull a mark far out, and the centre too.", "Densities of states are of both spins, and are converged to about 5%, except beside narrow peaks and in dips. Those at the Fermi level are averaged over about 0.1 eV, so beside a steep edge they take in its tail.", "The rest of the states lies in shells that aren't named, such as most elements' outer s, or in no orbital, as between the atoms. Most metals' empty p shells aren't projected on, so their neighbours' counts and shares take in part of that weight.", "The d shell of Sc is wide enough to take in part of the neighbours' states, so its weight in the filled states and at the Fermi level can be too high."], "values": {"filled_shells": {"Sc 3d": {"electrons_per_atom": 1.9, "centre_eV": -3.01, "lower_mark_eV": null, "upper_mark_eV": -0.6}, "Ga 4s": {"electrons_per_atom": 1.3, "centre_eV": -6.44, "lower_mark_eV": -7.4, "upper_mark_eV": -4.9}, "Ga 4p": {"electrons_per_atom": 2.7, "centre_eV": -1.57, "lower_mark_eV": -5.3, "upper_mark_eV": -0.7}, "S 3p": {"electrons_per_atom": 4.8, "centre_eV": -5.12, "lower_mark_eV": -6.4, "upper_mark_eV": -4.2}}, "states_at_the_fermi_level_per_eV_per_atom": 0.25, "mean_states_per_eV_per_atom_in_ranges_from_the_fermi_level": {"−1.5 to 0 eV": 0.49, "−0.3 to 0 eV": 0.24, "0 to 0.3 eV": 0.3, "0 to 1.5 eV": 0.61}, "shares_at_the_fermi_level_percent": {"Sc 3d": 79, "Ga 4p": 9, "S 3p": 6, "the rest": 6}, "states_at_the_fermi_level_per_eV_per_atom_of_its_element": {"Sc 3d": 0.39, "Ga 4s": 0.002, "Ga 4p": 0.17, "S 3p": 0.04}}, "structure": {"cell": {"a": 5.292, "c": 10.594}, "sites": [["Sc", "4c", 0, 0.5, 0], ["Sc", "4e", 0, 0, 0.2504], ["Ga", "2a", 0, 0, 0], ["S", "2b", 0, 0, 0.5], ["S", "4d", 0, 0.5, 0.25]], "relaxed_in": "r²SCAN", "starting_structure": "a calculated one from the Alexandria database"}, "ground_state": {"method": "r²SCAN", "program": "our DFT code", "energy_above_hull_meV_per_atom": 23, "magnetic_order": "none"}, "notes_on_the_results": {"notes": ["Part of Sc 3d lies far down, among the s bands, which pull its lower mark down to −8.4 eV, so that isn't given as a value.", "Within 1.5 eV of the Fermi level the density of states, per eV and atom and averaged over about 0.1 eV, is highest (1.14) at the upper end of that range. Within 1.5 eV of the Fermi level it is lowest (0.21) at −0.55 eV."]}, "run_times": {"this_property": ["Our DFT code, r²SCAN single point with density of states (8 atoms, 8×8×8 k-mesh, 14×14×14 k-mesh for the density of states): 13 s on 16 vCPUs (AMD EPYC)."]}}